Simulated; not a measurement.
{"formula": "BaSrSi", "space_group": "Pnma", "property": "band gap", "method": {"name": "HSE06, without phonons or spin–orbit coupling, but for the values that name the coupling", "program": "dft"}, "values": {"band_gap_eV": 0.91, "gap_type": "direct", "valence_top_at": "Γ", "conduction_bottom_at": "Γ", "least_direct_gap_eV": 0.91, "band_gap_with_spin_orbit_eV": 0.91}, "structure": {"cell": {"a": 8.121, "b": 5.326, "c": 10.083}, "sites": [["Ba", "4c", 0.1496, 0.25, 0.0822], ["Sr", "4c", 0.0128, 0.25, 0.6653], ["Si", "4c", 0.2355, 0.25, 0.4001]], "relaxed_in": "r²SCAN", "starting_structure": "a calculated one from the Alexandria database"}, "ground_state": {"method": "r²SCAN", "program": "dft", "energy_above_hull_meV_per_atom": 62, "band_gap_eV": 0.71, "magnetic_order": "none"}, "notes_on_the_results": {"notes": ["Spin–orbit coupling doesn't change the gap in r²SCAN on this structure, and so is taken not to change HSE06's.", "The remaining notes are on the crystal's structure and ground state.", "The crystal lies 62 meV per atom above another structure of this formula, one built by analogy with a form of BaCaSi, in space group Pnma too but with its atoms arranged differently."], "on_the_method": {"known_error": "In our tests on 27 semiconductors to which it gave under 1 eV, HSE06 missed the measured gap by 0.2 eV on average."}}, "run_times": {"this_property": ["HSE06 single point with band energies (12 atoms, 54 k-points, bands at 7 k-points): 31 s on 32 vCPUs (AMD EPYC).", "r²SCAN+SOC single point with band energies (12 atoms, 54 k-points, with a search for the band edges over many further k-points): 20 s on 16 vCPUs (AMD EPYC).", "Together these used 22 vCPU-minutes.", "Of these, the runs added for a study of the band edges with spin–orbit coupling (methods run: r²SCAN+SOC) used 5.3 vCPU-minutes.", "A calculation may also rest on runs that weren't added for it."]}}